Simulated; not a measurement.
{"formula": "BaSO4", "space_group": "Pnma", "property": "the elastic constants, and the bulk, shear and Young's moduli", "method": {"name": "small strains, starting from the crystal as relaxed in LDA", "program": "our DFT code", "run_in": "LDA", "as_run": ["Our DFT code strained the relaxed crystal, in LDA."], "in_general": "The cell is strained slightly along each independent direction, its atoms are relaxed, and the elastic constants are read from the stresses, in the ground state's own method and magnetic order. The moduli are Hill's means for a dense polycrystal at 0 K. They say how a perfect crystal gives at first, and nothing of when it yields or breaks. Our DFT code, VASP or ABINIT gives the forces and stresses, and our own scripts fit the constants to them. Outside our DFT code they also relax the atoms, and they correct VASP's stress for its cutoff."}, "notes": ["Our DFT code strained the relaxed crystal, in LDA."], "caution": "Some of these results are doubtful; see the notes after them.", "structure": {"cell": {"a": 8.73, "b": 5.312, "c": 7.02}, "sites": [["Ba", "4c", 0.1844, 0.25, 0.1571], ["S", "4c", 0.0637, 0.25, 0.6912], ["O", "4c", 0.1874, 0.25, 0.5478], ["O", "4c", 0.4105, 0.25, 0.8946], ["O", "8d", 0.0814, 0.0238, 0.8144]], "relaxed_in": "LDA", "starting_structure": "a measured one from the Crystallography Open Database"}, "values": {"bulk_modulus_in_GPa": 68, "shear_modulus_in_GPa": 19, "Young's_modulus_in_GPa": 52}, "notes_on_the_results": {"notes": ["Elastic constants in GPa (atoms relaxed under strains of about 1%, x along a and y in the plane of a and b): C₁₁ = 113, C₁₂ = 61.7, C₁₃ = 41.7, C₂₂ = 95.3, C₂₃ = 36.9, C₃₃ = 128, C₄₄ = 3.3, C₅₅ = 34.3, C₆₆ = 27.3.", "A polycrystal, by Hill's mean: bulk modulus 68.2 GPa, shear modulus 18.8 GPa, Young's modulus 51.5 GPa, Poisson's ratio 0.37. The crystal is so anisotropic that the mean is only a rough guide, since Reuss's and Voigt's bounds put the shear modulus between 11.5 and 26.0 GPa."]}, "run_times": {"this_calculation": ["Our DFT code, LDA relaxation in a fixed cell for the elastic constants, 7 runs (24 atoms, 60 k-points): from 16 s (6 steps) to 26 s (7 steps) on 16 vCPUs (AMD EPYC), summing to 2.4 min."]}}